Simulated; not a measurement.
{"material": "amorphous HfO₂", "defect": "Ce in place of Hf", "method": "These results are calculated by density functional theory, in the hybrid HSE06 unless a key names another functional. The film is modelled by 6 periodic cells, with no surface, which were chosen from 12 for a low energy and a wide gap. First the learned potential PET-MAD-S 1.6 quenched them from the melt at about 70 K/ps, with springs to keep hot anions from pairing. r²SCAN then aged each by keeping whichever of over 100 local disturbances lowered it, and r²SCAN+rVV10 relaxed it to zero stress. Plain r²SCAN then relaxed its atoms once more. Each site is a random Hf atom of a cell. The film only relaxes about the defect, and isn't melted or annealed with it, so an impurity that was there during growth may be bonded otherwise. Our plane-wave PAW DFT code relaxed each charge at fixed volume and spin, first in r²SCAN (500 eV) from distorted starts and from the neighbouring charges' structures, and then in HSE06 (450 eV) from the best of those, at Γ. Spin–orbit coupling and zero-point motion are left out. Charged cells have Kumagai and Oba's correction, and vertical levels that of Gake et al., both in our own code, with the film's dielectric constants from perturbation theory in r²SCAN, at Γ in one to three of its cells.", "known_error": "In our tests, mostly on vacancies, H and main-group guests in oxides and nitrides, a site's thermodynamic level in HSE06 moved by 0.05 eV in VASP at the same structures (root mean square), by 0.2 in a cell four times as large, and by 0.2 with 60% more starts, which moved a mean of six sites by 0.1. Most hardly moved, and a few by 1 eV or more. Those starts moved HSE06's vertical levels by 0.4 eV, and formation energies in both HSE06 and r²SCAN by 0.2, apart from two sites in Si₃N₄. Where we compared them, HSE06's gaps of such cells lay from about 1.5 eV under measured ones (SiO₂ and AlN) to about 1 over (Nb₂O₅), so whether a level near an edge is in a real film's gap isn't settled.", "check_against_measurements": "In HSE06, eleven vertical levels in amorphous oxides were 0.9 eV from measured absorption, photoemission and detrapping energies (root mean square), which misses our bar of 0.6, though an absorption also has the attraction that these leave out. The error in a change was 1.2 eV, against 2.1 for predicting none. HSE06's thermodynamic levels in two silicate glasses failed against redox potentials in melts: under 80% of pairs were in order, and changes were worse than predicting none. A melt compensates each charge and these cells don't, and the errors follow the defect's charge, by about 1 eV for each unit.", "definitions": "A level is the Fermi level at which two relaxed charges are equal in energy, whatever barrier lies between them. A vertical level keeps the atoms of its first charge, and has no attraction between electron and hole. Each method's edges are its own highest filled and lowest empty levels of the same cell with nothing added. They can be tail states, and they and the film's own traps can lie on the miscoordinated atoms that a fast quench leaves. U is the level at which a charge gains an electron less that at which it loses one. It is given only at sites where every carrier is on or beside the defect, and the spin on the Ce changes in both steps with no bond between anions made or broken, so its mean needn't be the difference of the mean levels. A carrier counts as spread if under about half of it lies in a sphere of 15 atoms' volume. So small a cell can't hold a shallow, hydrogen-like state. A state with no unpaired electron is spin-restricted. Each method has its own state of each charge, which is the lowest that it found, except that one with a spread carrier has to be 0.7 eV lower to count, and one with a carrier trapped elsewhere 0.5 eV. Charges that weren't tried can be lower, as the film itself can trap further carriers. A bond is any contact within 0.45 Å of the covalent radii's sum that no third atom bridges at over 80°. Formation energies have the Fermi level at the method's own valence edge, and exchange atoms with fcc Ce and hcp Hf. They leave out what the glass itself gained, where undoing the defect shows a gain. If the Ce held all the change, its formal valence would be the charge plus 4. An atom's spin or share is that in its Voronoi cell.", "charges_tried": ["+1", "0", "−1"], "site": "5 of 6", "place_angstrom": [6.93, 5.32, 0.62], "bonds_of_the_Hf_that_was_there_in_r2scan": "O at 2.01, O at 2.02, O at 2.02, O at 2.04, O at 2.06, O at 2.38 Å", "the_host_cells_atoms_by_number_of_bonds_in_r2scan": {"Hf": {"5": 1, "6": 17, "7": 16, "8": 1, "9": 1}, "O": {"2": 2, "3": 48, "4": 22}}, "structure_before_relaxing_made_from_the_r2scan_host": {"lattice_angstrom": [[11.121, 0.202, -0.323], [0.203, 11.042, -0.149], [-0.323, -0.149, 10.817]], "positions_angstrom": {"Hf1": [4.98, 5.27, 3.17], "Hf2": [10.66, 5.91, 9.07], "Hf3": [10.78, 9.32, 4.62], "Hf4": [8.72, 0.39, 9.89], "Hf5": [2.32, 7.56, 9.04], "Hf6": [1.1, 0.61, 3.82], "Hf7": [5.89, 2.84, 9.09], "Hf8": [9.4, 3.11, 7.99], "Hf9": [2.0, 3.44, 8.98], "Hf10": [10.93, 4.09, 4.29], "Hf11": [3.6, 10.79, 1.56], "Hf12": [7.27, 9.58, 3.83], "Hf13": [7.41, 6.51, 8.43], "Hf14": [3.95, 2.83, 0.96], "Hf15": [3.06, 3.45, 5.33], "Hf16": [5.07, 8.08, 0.46], "Hf17": [4.77, 7.04, 6.09], "Hf18": [9.9, 5.91, 1.85], "Hf19": [1.32, 6.04, 6.31], "Hf20": [1.15, 1.34, 0.29], "Hf21": [9.69, 2.65, 1.61], "Hf22": [2.74, 8.35, 3.7], "Hf23": [10.43, 8.99, 8.41], "Hf24": [6.66, 0.23, 1.15], "Hf25": [2.11, 5.66, 0.87], "Hf26": [8.87, 1.4, 5.24], "Hf27": [3.83, 10.67, 5.91], "Hf28": [0.79, 0.04, 7.75], "Hf29": [7.2, 9.42, 6.94], "Hf30": [5.41, 1.33, 4.02], "Hf31": [8.52, 8.48, 0.38], "Hf32": [4.43, 10.72, 9.2], "Hf33": [6.43, 3.91, 5.71], "Hf34": [0.59, 8.79, 1.26], "Hf35": [8.18, 6.65, 5.09], "O36": [8.67, 4.35, 1.07], "O37": [10.14, 7.97, 1.64], "O38": [5.57, 1.1, 10.1], "O39": [9.6, 5.77, 3.84], "O40": [1.12, 7.64, 5.08], "O41": [0.56, 7.69, 10.29], "O42": [5.56, 6.47, 1.66], "O43": [5.19, 10.17, 0.38], "O44": [9.01, 8.42, 4.2], "O45": [1.25, 2.38, 4.8], "O46": [3.94, 3.25, 9.78], "O47": [5.96, 7.8, 7.59], "O48": [0.91, 9.47, 3.23], "O49": [6.46, 4.76, 9.46], "O50": [1.7, 5.43, 9.55], "O51": [2.92, 0.15, 7.9], "O52": [0.31, 6.98, 7.92], "O53": [10.58, -0.02, 9.11], "O54": [3.12, 10.57, 3.61], "O55": [3.07, 6.75, 7.3], "O56": [9.07, 7.45, 9.44], "O57": [3.5, 6.95, 0.02], "O58": [9.49, 2.67, 3.74], "O59": [3.82, 1.52, 5.39], "O60": [0.0, 3.83, 8.78], "O61": [4.81, 3.33, 3.99], "O62": [5.56, 10.47, 4.6], "O63": [1.73, 7.18, 2.15], "O64": [0.06, 5.55, 0.54], "O65": [4.97, 1.23, 2.02], "O66": [7.13, 9.21, 1.81], "O67": [4.55, 5.03, 5.66], "O68": [10.21, 1.58, 6.78], "O69": [8.44, 3.38, 6.28], "O70": [6.57, 8.01, 5.03], "O71": [6.51, 7.24, 10.26], "O72": [10.36, 2.31, -0.39], "O73": [5.53, 10.49, 7.42], "O74": [10.8, 5.14, 6.0], "O75": [7.87, 2.03, 8.84], "O76": [2.0, 3.34, 0.27], "O77": [7.16, 0.42, 3.14], "O78": [8.53, 7.67, 6.91], "O79": [7.39, 10.06, 10.35], "O80": [1.75, 4.89, 4.66], "O81": [3.7, 8.69, 5.56], "O82": [8.36, -1.0, 8.35], "O83": [6.99, 5.67, 6.59], "O84": [2.42, 1.56, 2.18], "O85": [3.38, 4.58, 2.01], "O86": [4.05, 6.82, 4.01], "O87": [1.18, 1.61, 9.02], "O88": [6.84, 5.29, 4.09], "O89": [5.77, 3.83, 1.31], "O90": [3.92, 8.78, 2.04], "O91": [2.39, 3.99, 7.09], "O92": [8.87, 5.04, 8.53], "O93": [8.27, 1.39, 0.86], "O94": [10.12, 9.84, -0.04], "O95": [8.08, 10.58, 5.48], "O96": [11.11, 1.24, 1.8], "O97": [1.44, 9.28, 8.47], "O98": [1.82, 10.35, 0.72], "O99": [5.49, 3.0, 7.24], "O100": [10.67, 9.74, 6.53], "O101": [1.69, 10.79, 5.66], "O102": [6.91, 2.06, 5.01], "O103": [10.45, 11.26, 4.11], "O104": [3.31, 0.96, -0.1], "O105": [8.13, 6.72, 1.45], "O106": [3.96, 8.71, 9.39], "O107": [11.02, 4.19, 2.27], "Ce108": [6.93, 5.32, 0.62]}}, "gap_in_hse06_ev": 5.72, "gap_in_r2scan_ev": 4.56, "levels": [{"charges": "+1/0", "above_valence_edge_in_hse06_ev": 0.87, "below_conduction_edge_in_hse06_ev": 4.84, "above_valence_edge_in_r2scan_ev": 0.18, "notes_on_hse06": ["Here a carrier lies mainly on the film's atoms beyond the defect's first neighbours at charge +1, in a trap that the film has anyway or that the defect made."]}, {"charges": "0/−1", "above_valence_edge_in_hse06_ev": 3.3, "below_conduction_edge_in_hse06_ev": 2.41, "above_valence_edge_in_r2scan_ev": 2.79}], "vertical_levels": [{"from_charge": "0", "to_charge": "−1", "above_valence_edge_in_hse06_ev": 4.54, "below_conduction_edge_in_hse06_ev": 1.18}, {"from_charge": "−1", "to_charge": "0", "above_valence_edge_in_hse06_ev": 2.07, "below_conduction_edge_in_hse06_ev": 3.65}], "states_in_hse06": [{"charge": "+1", "unpaired_electrons": 1, "carriers": "some trapped elsewhere in the film", "lowest_of_the_charges_tried_at_fermi_levels": "below 0.87 eV", "formation_energy_in_r2scan_ev": 1.12, "correction_included_in_hse06_ev": 0.09, "bonds_of_the_added_Ce": "O at 2.09, O at 2.12, O at 2.15, O at 2.19, O at 2.23, O at 2.50 Å", "atoms_with_most_spin": [{"atom": "O74", "spin": 0.74, "from_the_added_atom_angstrom": 6.5, "bonds": "Hf at 2.13, Hf at 2.18 Å"}, {"atom": "O39", "spin": 0.19, "from_the_added_atom_angstrom": 4.4, "bonds": "Hf at 2.07, Hf at 2.12, Hf at 2.23 Å"}], "other_minima": [{"uncorrected_energy_over_this_in_hse06_ev": 0.51, "unpaired_electrons": 1, "carriers": "on or beside the defect"}, {"uncorrected_energy_over_this_in_hse06_ev": 0.67, "unpaired_electrons": 1, "carriers": "on or beside the defect"}], "unpaired_electrons_tried_in_either_method": [1], "starts": {"HSE06": 3, "r²SCAN": 9}, "largest_force_ev_per_angstrom": 0.043, "relaxed_positions_of_atoms_that_moved_over_0.15_angstrom": {"Hf7": [5.83, 2.79, 8.93], "O36": [8.81, 4.34, 1.18], "O39": [9.76, 5.81, 3.95], "O49": [6.37, 4.7, 9.23], "O60": [0.03, 3.96, 8.49], "O69": [8.41, 3.28, 6.41], "O74": [10.59, 5.25, 5.93], "O83": [7.16, 5.62, 6.56], "O89": [5.69, 3.78, 1.48], "O92": [8.88, 4.99, 8.71], "O99": [5.39, 2.92, 7.08], "O102": [6.99, 2.14, 4.86]}}, {"charge": "0", "unpaired_electrons": 0, "lowest_of_the_charges_tried_at_fermi_levels": "above 0.87 eV and below 3.30 eV", "formation_energy_in_r2scan_ev": 1.31, "bonds_of_the_added_Ce": "O at 2.10, O at 2.11, O at 2.15, O at 2.19, O at 2.22, O at 2.51 Å", "unpaired_electrons_tried_in_either_method": [0], "starts": {"HSE06": 1, "r²SCAN": 8}, "largest_force_ev_per_angstrom": 0.027, "relaxed_positions_of_atoms_that_moved_over_0.15_angstrom": {"Hf7": [5.83, 2.79, 8.94], "O49": [6.39, 4.71, 9.21], "O89": [5.68, 3.77, 1.5], "O99": [5.4, 2.91, 7.09], "O102": [6.96, 2.12, 4.88]}}, {"charge": "−1", "unpaired_electrons": 1, "carriers": "on or beside the defect", "lowest_of_the_charges_tried_at_fermi_levels": "above 3.30 eV", "formation_energy_in_r2scan_ev": 4.1, "correction_included_in_hse06_ev": 0.1, "bonds_of_the_added_Ce": "O at 2.22, O at 2.23, O at 2.23, O at 2.31, O at 2.34, O at 2.60 Å", "atoms_with_most_spin": [{"atom": "Ce108", "spin": 0.96}], "unpaired_electrons_tried_in_either_method": [1], "starts": {"HSE06": 1, "r²SCAN": 8}, "largest_force_ev_per_angstrom": 0.041, "relaxed_positions_of_atoms_that_moved_over_0.15_angstrom": {"Hf7": [5.81, 2.77, 8.86], "Hf8": [9.41, 3.05, 8.16], "O36": [8.83, 4.27, 1.09], "O49": [6.31, 4.7, 8.9], "O59": [3.74, 1.48, 5.26], "O61": [4.8, 3.4, 4.14], "O67": [4.64, 5.05, 5.92], "O69": [8.35, 3.21, 6.49], "O83": [7.33, 5.61, 6.5], "O89": [5.61, 3.72, 1.61], "O92": [8.88, 4.99, 8.74], "O99": [5.37, 2.73, 7.01], "O102": [7.02, 2.23, 4.78], "Ce108": [6.88, 5.09, 0.4]}}]}